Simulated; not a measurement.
{"formula": "Cs2PuO2F4", "space_group": "C2/m", "property": "refractive index and optical absorption", "method": {"name": "r²SCAN by independent particles, moved to HSE06's gap, without excitons, local fields, phonons or spin–orbit coupling", "program": "dft", "known_error": "We have no test on magnets, and in our tests on 54 other crystals with direct gaps over 1.2 eV, it missed the refractive index measured below the gap by 3% on average."}, "notes": ["Spin–orbit coupling, which is left out, splits a partly filled f shell, and may change the gap and this spectrum markedly.", "The onsets share the error of HSE06's gap. We have no test on such magnets, and in our tests on four magnetic dioxides of actinides HSE06 missed the measured gap by 0.3 eV on average.", "Coordinates of k are in the reciprocal axes of the conventional cell.", "The remaining notes are on the crystal's structure and ground state.", "A partly filled 5f shell has several states in r²SCAN, and a calculation can end in one that is up to 0.1 eV per atom above the lowest, with another gap and another ranking of the magnetic orders.", "r²SCAN puts the filled 5f levels of plutonium too high and the empty ones too low, so the real gap may be much wider than r²SCAN's, as it was by 1.5 to 2 eV in our tests of three dioxides.", "r²SCAN can choose the wrong magnetic order, or give one to a crystal that really has none."], "caution": "Some of these results are doubtful; see the notes after them.", "structure": {"cell": {"a": 11.014, "b": 6.705, "c": 4.931, "beta": 90.99}, "sites": [["Cs", "4i", 0.3391, 0, 0.7018], ["Pu", "2a", 0, 0, 0], ["O", "4i", 0.127, 0, 0.2253], ["F", "8j", 0.0916, 0.2423, 0.7823]], "relaxed_in": "r²SCAN", "starting_structure": "a calculated one, made by putting other elements into a structure from the Materials Project or the Crystallography Open Database and relaxing it with the learned potential PET-OMat"}, "values": {"refractive_index_at_long_wavelengths": 1.61, "electronic_permittivity": 2.59, "refractive_index_at_589_nm": 1.63, "refractive_index_at_589_nm_by_polarisation": {"at 36° from c": 1.55, "along b": 1.57, "at 37° from a": 1.74}, "birefringence_at_long_wavelengths": 0.183, "birefringence_at_589_nm": 0.191, "abbe_number": 56, "onset_of_direct_absorption_at_1_per_μm_eV": 5.74, "onset_above_band_gap_eV": 1.77, "onset_of_direct_absorption_at_10_per_μm_eV": 5.84, "direct_absorption_at_589_nm_per_μm": 0, "efficiency_of_an_ideal_solar_cell_0.5_μm_thick_by_direct_absorption_percent": 0.0}, "ground_state": {"method": "r²SCAN", "program": "dft", "energy_above_hull_meV_per_atom": 0, "magnetic_order": "ferromagnetic", "kind_of_order_is_decided_in_this_method": false}, "notes_on_the_results": {"notes": ["Every transition is moved up by 2.31 eV, which makes the least direct gap 4.00 eV, as in HSE06. The band gap in HSE06 is 3.97 eV, and without phonons nothing is absorbed between the two.", "The transition across r²SCAN's least direct gap, at the zone-boundary point k = (0.5, 0.5, −0.5), is forbidden or nearly so: its Kane energy 2|p|²/m is under 0.01 eV. No transition at that point up to 3.0 eV higher has a mean Kane energy of 1 eV.", "Direct absorption that is under 1 per μm, but can still matter in a thick piece, begins at the least direct gap of 4.00 eV.", "Some polarisation reaches 1 per μm at 5.73 eV, and at 6.09 eV all of them do, a spread of 0.36 eV. The first polarisation lies at 6° from c and the last at 44° from c, 37° apart. In between, the strongest absorption falls back to 0.48 per μm, at 6.04 eV.", "Up to 11 eV, the mean ε₂, smoothed by 0.1 eV, has 5 peaks, of which the lowest in energy and the most prominent are 0.73 at 6.3 eV, 1.9 at 6.9 eV, 2.0 at 7.9 eV and 2.0 at 8.7 eV.", "The shift exceeds the gap that it corrects, so the strength of the absorption near the edge is uncertain. Where that absorption is strong, the index is uncertain too, even at long wavelengths. In a magnet one shift for all transitions is crude, and those within an ion's own shell, which colour many such crystals, are missing. With Pu, spin–orbit coupling could lower the edge by anything from almost nothing to about 1.2 eV, and no value from this spectrum is corrected for that. If p, d or f levels of Pu form a band edge, spin–orbit coupling mixes them, which can brighten a weak or forbidden transition, though not one that parity forbids, and can shrink the spread between polarisations. r²SCAN misplaces the f levels of Pu, so the transitions from or to them are unreliable.", "The remaining notes are on the crystal's structure and ground state.", "The ground state's moments on plutonium are the spins alone, without the orbital moments that spin–orbit coupling brings. The real moments on plutonium, and their order, may be quite different, or they may vanish.", "The magnetic order is undecided, since the lowest states are too close to rank with confidence."]}, "run_times": {"this_property": ["HSE06 single point with band energies, 2 runs (9 atoms, 45 k-points, bands at 5 k-points, spin-polarised): 2.3 to 4.9 min each on 16 vCPUs.", "PBEsol+U single point, 3 runs (9 atoms, 18 k-points, spin-polarised): 11 to 26 s each on 4 vCPUs (Intel Xeon), summing to 51 s.", "PBEsol+U search for the lowest filling of the orbitals (9 atoms, 18 k-points, spin-polarised, light settings): 64 s on 4 vCPUs (Intel Xeon).", "r²SCAN single point with independent-particle optics, 2 runs (9 atoms, 240 k-points, spin-polarised): 21 s (1 k-point for the optics, 28 empty bands) and 6.4 min (48 empty bands, k·p interpolation between the k-points) on 16 vCPUs.", "Together these used 3.8 vCPU-hours."]}}